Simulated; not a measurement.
{"formula": "BaCaAs2O7", "space_group": "P-1", "property": "spin–orbit splittings at the band edges", "method": {"name": "r²SCAN with spin–orbit coupling", "program": "dft", "known_error": "In our tests on 11 semiconductors with no atom heavier than tellurium, r²SCAN's split-off energies were typically 5% under the measured ones (in Carrier and Wei, arXiv:cond-mat/0403409), while its gaps are usually too narrow, and its spin splittings have had only one test against measurement (Sakano et al., arXiv:1205.3005)."}, "notes": ["The bands, and so the gap, were made self-consistent with spin–orbit coupling, with no atom moved.", "The crystal has an inversion, which with time reversal keeps every level twofold, so no band's spins are split.", "Coordinates of k are in the reciprocal axes of the conventional cell.", "The remaining notes are on the crystal's structure and ground state.", "The gap in r²SCAN is typically 20 to 30% too narrow, by our tests."], "structure": {"cell": {"a": 5.942, "b": 7.29, "c": 7.833, "alpha": 101.17, "beta": 90.28, "gamma": 95.83}, "sites": [["Ba", "2i", 0.22, 0.2685, 0.4336], ["Ca", "2i", 0.195, 0.1611, 0.8966], ["As", "2i", 0.2844, 0.6661, 0.8946], ["As", "2i", 0.3, 0.7704, 0.3112], ["O", "2i", 0.0824, 0.9013, 0.321], ["O", "2i", 0.0892, 0.8181, 0.8868], ["O", "2i", 0.2212, 0.4514, 0.7776], ["O", "2i", 0.2705, 0.6132, 0.1075], ["O", "2i", 0.2817, 0.6375, 0.462], ["O", "2i", 0.4499, 0.1015, 0.681], ["O", "2i", 0.4549, 0.233, 0.1254]], "relaxed_in": "r²SCAN", "starting_structure": "a guess, made by putting other elements into another crystal's structure, and relaxing or resizing it with learned potentials"}, "values": {"r²SCAN_gap_without_the_coupling_eV": 4.56, "r²SCAN_gap_with_the_coupling_eV": 4.56, "valence_top_at": "zone-boundary point k = (0, 0.5, −0.5)", "conduction_bottom_at": "Γ", "valence_spin_splitting_meV": 0, "valence_spin_splitting_coefficient_α_eV_Å": 0, "conduction_spin_splitting_meV": 0, "conduction_spin_splitting_coefficient_α_eV_Å": 0}, "ground_state": {"method": "r²SCAN", "program": "dft", "energy_above_hull_meV_per_atom": 0, "magnetic_order": "none"}, "notes_on_the_results": {"notes": ["Without the coupling, neither edge is a threefold level that lies clear of the other bands, so no split-off energy is given."]}, "run_times": {"this_property": ["r²SCAN+SOC single point with band energies (22 atoms, 36 k-points, with a search for the band edges over many further k-points): 30 s on 16 vCPUs (AMD EPYC)."]}}